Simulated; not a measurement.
{"material": "amorphous Tb₀.₆In₀.₄O₁.₅ on monolayer WSe₂", "family": "amorphous insulators on monolayer channels", "design": {"channel": "WSe2", "host": "Tb", "guest": "In", "share": 0.4, "nitrogen": 0}, "what": "one periodic stack of amorphous Tb₀.₆In₀.₄O₁.₅ and monolayer WSe₂, with two interfaces", "formula": "In20Tb30W12H8O79Se24", "method": "A stack is periodic, with one perfect trigonal prismatic sheet of 12 formula units between the two faces of a film of the insulator. The film was melted and quenched alone by the learned potential PET-MAD, with every mass set to 25 u, and four hydrogens on each face, which extra anions balance (two H₂O in an oxide). Restraints kept it within 21 Å, the anions apart, and each hydrogen on an anion near its face. That potential, with D3's dispersion, laid the sheet on the film and set the stack's height. Then r²SCAN+rVV10 relaxed its atoms for up to about eight steps at Γ, and r²SCAN at one other k-point lined up the sheet and the film's middle by the potentials at their atoms. The insulator's edges are medians over 6 cells of the glass alone, which PET-MAD quenched and r²SCAN relaxed. They are from PBE0 with 1/ε∞ of exact exchange, in one snapshot of PET-MAD's zero-point and 300 K vibrations. The sheet is cut from the 2H crystal, as r²SCAN+rVV10 relaxes that. Its edges are the free sheet's in HSE06, each moved as spin–orbit coupling moves r²SCAN's. The code is our DFT code, but for the crystal, the spin–orbit shifts and the glass's ε∞, which are VASP's.", "check_against_measurements": {"summary": "This method failed its check, against 20 barriers for holes by photoemission on MoS₂ and WS₂ of one or more layers. A change of insulator was 1.31 eV off (root mean square), where 0.5 was allowed and predicting no change gives 1.28. The values were 1.0 eV off, and the worst, one each of TiO₂ and ZnO, 2.5 eV. Three changes of channel on silica were 0.95 eV off, against 0.57. Six conduction edges by internal photoemission were from 0.4 eV too low to 1.4 eV too high. These figures are from before hydrogen was tethered to the anions in the melt. The channel's gap, which the barrier for electrons subtracts, is unchecked, as are the density, the permittivity and the bonds.", "properties": {}}, "known_limit": "Where our DFT code holds a lanthanide's 4f shell in the core, it uses pslibrary's PAW files with an added f projector. That projector was set by agreement with VASP, so a repeat in VASP isn't wholly independent.", "caveats": ["The barriers rest on the dipoles of the film's faces, which the potential and the assumed amount of hydrogen set, and the standard errors leave that out. The potential feels no long-range field, and nothing keeps a film unpolarised. So a stack's barriers are for the film's middle, between faces whose own can differ by 2 eV. An insulator that is grown on a sheet may meet it quite differently, and its screening of the sheet's gap isn't included.", "A stack has a gap if r²SCAN gives it over 0.3 eV at its one k-point. The others are averaged in, and the mean is unsound if they are the majority.", "The learned potential treated Tb as Y. DFT has Tb with its 4f shell in the core, so the edges leave out any 4f levels.", "By our own rule, a cell is partly crystallised if its cations' strongest Bragg peak is over half a perfect crystal's. Glassy ones have 0.15 to 0.4 of it, and some lie between.", "The hybrid's gaps of these glasses can miss those of real films by about 2 eV either way. Silica's is 9.9 eV against a measured 8.9 (Afanas'ev and Stesmans, 2000).", "The quick quench leaves defects in some films, such as molecules of water, or silicon with under four anions."], "this_stack": {"electron_barrier_ev": 0.975, "hole_barrier_ev": 1.517, "r2scan_gap_at_one_k_point_ev": 2.132}, "mean_of_all_stacks": {"electron_barrier_ev": 1.053, "hole_barrier_ev": 1.439, "percent_with_a_gap": 93.75}, "partly_crystallised": false, "strongest_bragg_peak_of_the_cations": 0.398, "closest_pair_across_without_hydrogen": {"atoms": "Se–O", "angstrom": 2.93}, "hydrogens_on_no_anion": 0, "oxygens_with_two_or_more_hydrogens": 0, "quench_ps": 14.7, "structure_from_learned_potential": {"lattice_angstrom": [[11.424, 0.0, 0.0], [-5.712, 9.894, 0.0], [0.0, 0.0, 25.033]], "sites_fractional": [["W", 0.1361, 0.6526, 0.0611], ["Se", 0.8052, 0.3224, 0.9926], ["Se", 0.8075, 0.3239, 0.1246], ["W", 0.3045, 0.9901, 0.0603], ["Se", 0.9734, 0.6573, 0.9937], ["Se", 0.9711, 0.6549, 0.127], ["W", 0.1376, 0.1547, 0.0584], ["Se", 0.8062, 0.8222, 0.9933], ["Se", 0.8043, 0.8211, 0.1269], ["W", 0.3056, 0.4907, 0.0583], ["Se", 0.9701, 0.1531, 0.9924], ["Se", 0.9733, 0.1565, 0.1256], ["W", 0.4747, 0.8225, 0.0605], ["Se", 0.1381, 0.4897, 0.9926], ["Se", 0.1385, 0.4863, 0.1259], ["W", 0.4729, 0.3229, 0.0582], ["Se", 0.1378, 0.9869, 0.9931], ["Se", 0.1389, 0.991, 0.1265], ["W", 0.6386, 0.6556, 0.0593], ["Se", 0.3054, 0.323, 0.9923], ["Se", 0.3049, 0.3238, 0.1229], ["W", 0.805, 0.9882, 0.06], ["Se", 0.4737, 0.6579, 0.9925], ["Se", 0.471, 0.6536, 0.1261], ["W", 0.6401, 0.1552, 0.0594], ["Se", 0.3031, 0.8194, 0.9974], ["Se", 0.3055, 0.8228, 0.1263], ["W", 0.8059, 0.4902, 0.0591], ["Se", 0.4726, 0.1533, 0.9933], ["Se", 0.4729, 0.1573, 0.1255], ["W", 0.9719, 0.8225, 0.0605], ["Se", 0.6399, 0.4899, 0.9923], ["Se", 0.6378, 0.4881, 0.1252], ["W", 0.9726, 0.3219, 0.0585], ["Se", 0.6391, 0.988, 0.9931], ["Se", 0.6399, 0.9902, 0.1269], ["In", 0.428, 0.7541, 0.6042], ["O", 0.5642, 0.9385, 0.5615], ["Tb", 0.0647, 0.7255, 0.815], ["O", 0.1327, 0.0716, 0.6852], ["Tb", 0.43, 0.079, 0.8383], ["Tb", 0.502, 0.091, 0.2945], ["Tb", 0.1419, 0.2667, 0.7085], ["In", 0.7579, 0.7011, 0.5853], ["O", 0.3344, 0.2779, 0.2329], ["O", 0.5773, 0.5748, 0.3436], ["O", 0.58, 0.6969, 0.433], ["O", 0.7349, 0.478, 0.4617], ["Tb", 0.1172, 0.0963, 0.8446], ["O", 0.1711, 0.5179, 0.4182], ["O", 0.7296, 0.6042, 0.6627], ["O", 0.2839, 0.9361, 0.6682], ["O", 0.6526, 0.2499, 0.3505], ["O", 0.004, 0.7998, 0.7359], ["O", 0.5512, 0.5454, 0.7727], ["Tb", 0.218, 0.618, 0.5099], ["O", 0.2368, 0.2157, 0.779], ["O", 0.8807, 0.3355, 0.4403], ["In", 0.8901, 0.5995, 0.7057], ["O", 0.2324, 0.6543, 0.2332], ["O", 0.6611, 0.4716, 0.2594], ["O", 0.2877, 0.7721, 0.775], ["O", 0.7295, 0.398, 0.7249], ["O", 0.6628, 0.0894, 0.6786], ["O", 0.0585, 0.1649, 0.2715], ["Tb", 0.8714, 0.4988, 0.5273], ["O", 0.4048, 0.7989, 0.4752], ["O", 0.1904, 0.9797, 0.5633], ["O", 0.5344, 0.6425, 0.5963], ["Tb", 0.1916, 0.6013, 0.7104], ["O", 0.9122, 0.9426, 0.8112], ["O", 0.6338, 0.8313, 0.8535], ["O", 0.6857, 0.2373, 0.2437], ["Tb", 0.2937, 0.1473, 0.6211], ["In", 0.6837, 0.1306, 0.5975], ["Tb", 0.457, 0.3274, 0.7645], ["O", 0.9721, 0.426, 0.3171], ["Tb", 0.0819, 0.4103, 0.8271], ["Tb", 0.7216, 0.6192, 0.4111], ["O", 0.8708, 0.1601, 0.5643], ["Tb", 0.0552, 0.8475, 0.4928], ["O", 0.21, 0.4517, 0.7575], ["O", 0.4331, 0.3502, 0.6759], ["Tb", 0.5535, 0.6285, 0.6952], ["O", 0.9925, 0.5253, 0.8712], ["O", 0.6813, 0.4912, 0.562], ["Tb", 0.6168, 0.8262, 0.3495], ["In", 0.939, 0.0237, 0.5602], ["O", 0.5691, 0.2983, 0.8331], ["Tb", 0.3969, 0.991, 0.5288], ["Tb", 0.7426, 0.6862, 0.2694], ["O", 0.2757, 0.7892, 0.5682], ["Tb", 0.3024, 0.8087, 0.4023], ["Tb", 0.7205, 0.7277, 0.8128], ["O", 0.5948, 0.9605, 0.2898], ["O", 0.1334, 0.7305, 0.3454], ["O", 0.2995, 0.4453, 0.3144], ["In", 0.9959, 0.8015, 0.3474], ["O", 0.4345, 0.3581, 0.4299], ["In", 0.3418, 0.4408, 0.5729], ["O", 0.2901, 0.594, 0.8639], ["O", 0.8132, 0.8363, 0.3379], ["In", 0.4692, 0.4045, 0.2967], ["In", 0.5468, 0.3599, 0.498], ["O", 0.4168, 0.1086, 0.7511], ["O", 0.8453, 0.6344, 0.8265], ["Tb", 0.9088, 0.9332, 0.711], ["Tb", 0.8336, 0.268, 0.7137], ["O", 0.1918, 0.9489, 0.8213], ["O", 0.9523, 0.7081, 0.5613], ["Tb", 0.6239, 0.3735, 0.6352], ["O", 0.8461, 0.2738, 0.8017], ["O", 0.2579, 0.9507, 0.4573], ["O", 0.3995, 0.7099, 0.356], ["O", 0.1252, 0.0164, 0.3585], ["In", 0.6913, 0.1796, 0.4188], ["O", 0.4064, 0.3067, 0.5588], ["Tb", 0.8035, 0.0586, 0.8171], ["In", 0.0876, 0.3365, 0.3196], ["O", 0.7019, 0.8048, 0.7343], ["In", 0.3721, 0.6408, 0.2763], ["In", 0.9949, 0.5271, 0.3946], ["O", 0.9746, 0.7731, 0.2624], ["O", 0.851, 0.5774, 0.354], ["O", 0.4047, 0.9068, 0.8877], ["O", 0.7196, 0.0009, 0.4176], ["O", 0.4253, 0.7425, 0.6862], ["O", 0.7896, 0.837, 0.5211], ["O", 0.0276, 0.4372, 0.5301], ["O", 0.2534, 0.5523, 0.5992], ["In", 0.7797, 0.4032, 0.2998], ["O", 0.924, 0.8095, 0.4252], ["In", 0.1546, 0.7672, 0.2594], ["O", 0.5035, 0.1537, 0.5953], ["Tb", 0.6231, 0.8581, 0.4881], ["O", 0.3952, 0.2095, 0.3245], ["O", 0.8823, 0.8957, 0.6245], ["Tb", 0.3623, 0.1383, 0.4076], ["In", 0.4422, 0.7906, 0.8313], ["In", 0.2073, 0.9825, 0.7373], ["O", 0.8032, 0.3453, 0.6088], ["O", 0.0471, 0.2265, 0.3875], ["O", 0.0351, 0.3779, 0.6796], ["O", 0.3139, 0.1597, 0.8893], ["In", 0.1286, 0.8057, 0.6147], ["O", 0.0574, 0.6566, 0.4671], ["O", 0.574, 0.7196, 0.2592], ["Tb", 0.3781, 0.5226, 0.4091], ["O", 0.006, 0.5442, 0.7651], ["O", 0.1588, 0.2626, 0.6092], ["O", 0.5682, 0.9992, 0.7976], ["O", 0.0235, 0.0874, 0.4835], ["O", 0.5362, 0.1694, 0.471], ["In", 0.0227, 0.3499, 0.6007], ["Tb", 0.9418, 0.0124, 0.4022], ["O", 0.0477, 0.6288, 0.6561], ["O", 0.4372, 0.0052, 0.3731], ["O", 0.2821, 0.4605, 0.4943], ["Tb", 0.7804, 0.421, 0.818], ["Tb", 0.4713, 0.9553, 0.7182], ["O", 0.9234, 0.1293, 0.7336], ["In", 0.2071, 0.0991, 0.2827], ["Tb", 0.0544, 0.3078, 0.4677], ["O", 0.0104, 0.2073, 0.8577], ["O", 0.2859, 0.977, 0.2575], ["H", 0.0498, 0.1771, 0.2338], ["H", 0.3866, 0.2554, 0.209], ["H", 0.6851, 0.2718, 0.2087], ["H", 0.6287, 0.9495, 0.2561], ["H", 0.9926, 0.5325, 0.9096], ["H", 0.3377, 0.8547, 0.9141], ["H", 0.3765, 0.2518, 0.8987], ["H", 0.3258, 0.5806, 0.8967]]}, "structure_after_r2scan": {"lattice_angstrom": [[11.424, 0.0, 0.0], [-5.712, 9.894, 0.0], [0.0, 0.0, 25.033]], "sites_fractional": [["W", 0.0801, 0.6386, 0.0623], ["Se", 0.7493, 0.3076, 0.9939], ["Se", 0.7518, 0.3115, 0.1257], ["W", 0.2486, 0.9754, 0.0617], ["Se", 0.9168, 0.6429, 0.9943], ["Se", 0.9134, 0.6399, 0.1284], ["W", 0.0817, 0.141, 0.0604], ["Se", 0.7503, 0.8089, 0.9951], ["Se", 0.7497, 0.8065, 0.1287], ["W", 0.2495, 0.4763, 0.0609], ["Se", 0.9137, 0.1392, 0.9942], ["Se", 0.9173, 0.1428, 0.1282], ["W", 0.417, 0.8084, 0.0626], ["Se", 0.0832, 0.4751, 0.9943], ["Se", 0.0827, 0.4734, 0.1287], ["W", 0.416, 0.308, 0.0605], ["Se", 0.0828, 0.9745, 0.994], ["Se", 0.0832, 0.9767, 0.1285], ["W", 0.5826, 0.6411, 0.0613], ["Se", 0.2489, 0.3088, 0.9938], ["Se", 0.2481, 0.3089, 0.1263], ["W", 0.7492, 0.9744, 0.0624], ["Se", 0.4176, 0.6441, 0.9949], ["Se", 0.4159, 0.6404, 0.1286], ["W", 0.584, 0.1402, 0.0616], ["Se", 0.2469, 0.8057, 0.9971], ["Se", 0.2476, 0.8079, 0.1284], ["W", 0.7485, 0.4762, 0.0601], ["Se", 0.4178, 0.1395, 0.9953], ["Se", 0.4173, 0.1417, 0.1276], ["W", 0.9172, 0.8089, 0.0617], ["Se", 0.5815, 0.4751, 0.9934], ["Se", 0.5818, 0.4742, 0.1275], ["W", 0.9176, 0.3083, 0.0606], ["Se", 0.5837, 0.9734, 0.9952], ["Se", 0.5831, 0.9749, 0.1296], ["In", 0.4449, 0.7587, 0.6032], ["O", 0.5811, 0.9436, 0.5615], ["Tb", 0.0781, 0.7286, 0.8151], ["O", 0.1508, 0.0787, 0.6864], ["Tb", 0.4352, 0.08, 0.8391], ["Tb", 0.5143, 0.0904, 0.293], ["Tb", 0.1641, 0.2784, 0.707], ["In", 0.772, 0.7111, 0.5864], ["O", 0.3463, 0.2791, 0.2309], ["O", 0.5943, 0.5776, 0.3411], ["O", 0.5975, 0.7028, 0.4311], ["O", 0.7699, 0.4768, 0.4657], ["Tb", 0.1248, 0.1024, 0.8444], ["O", 0.1918, 0.5254, 0.4186], ["O", 0.7402, 0.6118, 0.6636], ["O", 0.298, 0.9371, 0.6677], ["O", 0.6545, 0.2557, 0.3545], ["O", 0.0176, 0.8053, 0.7357], ["O", 0.5644, 0.5521, 0.7734], ["Tb", 0.2371, 0.6198, 0.5081], ["O", 0.2475, 0.2303, 0.7814], ["O", 0.9085, 0.3259, 0.4324], ["In", 0.9015, 0.6078, 0.7051], ["O", 0.2479, 0.6562, 0.231], ["O", 0.6725, 0.4625, 0.2585], ["O", 0.2988, 0.7807, 0.7738], ["O", 0.7393, 0.4051, 0.7245], ["O", 0.6819, 0.0978, 0.6793], ["O", 0.072, 0.1666, 0.273], ["Tb", 0.8986, 0.5154, 0.5354], ["O", 0.4225, 0.8067, 0.4751], ["O", 0.2123, 0.9867, 0.5616], ["O", 0.5496, 0.6473, 0.5958], ["Tb", 0.2054, 0.6113, 0.7076], ["O", 0.9218, 0.9488, 0.8093], ["O", 0.6416, 0.8379, 0.8543], ["O", 0.7094, 0.2327, 0.2472], ["Tb", 0.3091, 0.1498, 0.621], ["In", 0.6997, 0.1357, 0.5979], ["Tb", 0.4662, 0.3331, 0.7664], ["O", 0.9854, 0.4233, 0.3186], ["Tb", 0.0909, 0.4132, 0.8251], ["Tb", 0.7258, 0.6027, 0.4129], ["O", 0.8859, 0.1629, 0.5644], ["Tb", 0.0735, 0.8594, 0.4891], ["O", 0.2264, 0.4646, 0.7558], ["O", 0.4402, 0.3581, 0.6769], ["Tb", 0.5623, 0.6335, 0.6958], ["O", 0.9984, 0.5268, 0.8695], ["O", 0.7019, 0.5014, 0.5645], ["Tb", 0.6355, 0.8276, 0.348], ["In", 0.9565, 0.0277, 0.5601], ["O", 0.577, 0.3005, 0.8347], ["Tb", 0.4124, 0.9918, 0.5284], ["Tb", 0.7551, 0.6806, 0.2678], ["O", 0.2894, 0.7888, 0.5684], ["Tb", 0.3157, 0.8105, 0.4017], ["Tb", 0.731, 0.7351, 0.8131], ["O", 0.5945, 0.9485, 0.2862], ["O", 0.1441, 0.7274, 0.3449], ["O", 0.3175, 0.4509, 0.313], ["In", 0.0026, 0.7946, 0.346], ["O", 0.4888, 0.385, 0.4308], ["In", 0.3639, 0.4457, 0.5717], ["O", 0.2914, 0.6003, 0.8628], ["O", 0.8316, 0.8404, 0.3327], ["In", 0.4813, 0.4051, 0.2941], ["In", 0.5786, 0.3624, 0.5018], ["O", 0.4274, 0.1144, 0.7508], ["O", 0.8585, 0.6423, 0.8246], ["Tb", 0.9237, 0.9426, 0.712], ["Tb", 0.854, 0.2833, 0.7109], ["O", 0.2011, 0.9546, 0.8212], ["O", 0.9708, 0.7268, 0.5602], ["Tb", 0.6348, 0.3788, 0.637], ["O", 0.8583, 0.2817, 0.7993], ["O", 0.2808, 0.9634, 0.4552], ["O", 0.4155, 0.7117, 0.3552], ["O", 0.1346, 0.0068, 0.3553], ["In", 0.7131, 0.1819, 0.4172], ["O", 0.432, 0.3138, 0.5603], ["Tb", 0.8121, 0.0663, 0.8155], ["In", 0.1068, 0.3406, 0.3204], ["O", 0.7121, 0.8139, 0.7341], ["In", 0.3895, 0.6466, 0.275], ["In", 0.01, 0.5272, 0.3963], ["O", 0.9873, 0.7667, 0.2601], ["O", 0.8613, 0.5728, 0.3546], ["O", 0.4062, 0.9042, 0.8908], ["O", 0.741, 0.0047, 0.4134], ["O", 0.4384, 0.7498, 0.6853], ["O", 0.802, 0.8432, 0.5222], ["O", 0.0424, 0.4372, 0.5278], ["O", 0.2709, 0.5531, 0.5977], ["In", 0.7932, 0.4006, 0.3019], ["O", 0.9292, 0.8046, 0.4238], ["In", 0.1689, 0.7663, 0.2596], ["O", 0.5191, 0.1565, 0.5964], ["Tb", 0.6431, 0.8685, 0.4855], ["O", 0.4049, 0.2111, 0.324], ["O", 0.901, 0.9034, 0.6252], ["Tb", 0.4044, 0.1543, 0.4075], ["In", 0.4498, 0.7958, 0.832], ["In", 0.2198, 0.9816, 0.7366], ["O", 0.8173, 0.3507, 0.6109], ["O", 0.0958, 0.2356, 0.3875], ["O", 0.0569, 0.3883, 0.6765], ["O", 0.3197, 0.1662, 0.8905], ["In", 0.144, 0.8121, 0.6135], ["O", 0.0815, 0.6668, 0.4671], ["O", 0.5875, 0.715, 0.2546], ["Tb", 0.3967, 0.5265, 0.4067], ["O", 0.0175, 0.5488, 0.7623], ["O", 0.1745, 0.2608, 0.6049], ["O", 0.5751, 0.0047, 0.7993], ["O", 0.0382, 0.0816, 0.4821], ["O", 0.5635, 0.1722, 0.4728], ["In", 0.0439, 0.3515, 0.5982], ["Tb", 0.963, 0.0155, 0.3977], ["O", 0.0516, 0.6297, 0.6521], ["O", 0.4614, 0.0075, 0.3726], ["O", 0.3021, 0.4602, 0.4926], ["Tb", 0.7885, 0.4261, 0.8168], ["Tb", 0.4874, 0.9628, 0.7179], ["O", 0.9447, 0.1436, 0.733], ["In", 0.2196, 0.0978, 0.2818], ["Tb", 0.078, 0.3061, 0.4674], ["O", 0.0145, 0.2111, 0.8587], ["O", 0.3, 0.977, 0.2562], ["H", 0.0505, 0.1704, 0.2359], ["H", 0.3992, 0.26, 0.2059], ["H", 0.7027, 0.2719, 0.214], ["H", 0.6338, 0.9435, 0.2527], ["H", 0.0016, 0.5319, 0.9078], ["H", 0.3306, 0.845, 0.913], ["H", 0.3826, 0.2584, 0.9003], ["H", 0.3208, 0.5891, 0.8976]]}, "definitions": "The barrier for holes is the channel's valence edge less the insulator's, and that for electrons is the insulator's conduction edge less the channel's. By our own rule, the glass's valence edge passes over one filled level for every 20 anions, which in oxides usually puts it 0.2 to 0.7 eV under the highest, and with nitrogen can put it further. Its conduction edge passes over up to as many empty levels that are spread over fewer than ten atoms.", "run_times": ["r²SCAN and HSE06 on the channel in our DFT code, 2 runs (3 to 12 atoms): 24 to 45 s each on 16 vCPUs (AMD EPYC, Intel Xeon).", "melt, quench and vibrations of the glass with PET-MAD, 6 runs (100 atoms): 1,605 to 2,419 s each on 4 vCPUs (AMD EPYC).", "r²SCAN relaxation of the glass in our DFT code, 6 runs (100 atoms): 94 to 527 s each on 16 vCPUs (AMD EPYC).", "levels of the glass in our DFT code, once with HSE06 and twice with dielectric-dependent PBE0, 6 runs (100 atoms): 306 to 399 s each on 16 vCPUs (AMD EPYC, Intel Xeon).", "melt and quench of the film with PET-MAD, 16 runs (137 atoms): 2,059 to 2,475 s each on 4 vCPUs (AMD EPYC).", "relaxation of the sheet on the film with PET-MAD and D3, 16 runs (173 atoms): 570 to 3,611 s each on 4 vCPUs (AMD EPYC).", "r²SCAN+rVV10 relaxation of the stack in our DFT code, 16 runs (173 atoms): 100 to 329 s each on 16 vCPUs (AMD EPYC, Intel Xeon)."]}